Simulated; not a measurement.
{"step": "CCC* → C2* + C*", "face": "Ir(211)", "about": "Part of a survey of atoms and small clusters of C, B, Si and P, some with N or O, which a precursor or co-reactant might leave in the thermal atomic layer deposition of Ir on itself. The slab was cut from the crystal at rev-vdW-DF2's lattice (a = 3.859 Å), and is 8.5 Å thick, with its lowest 50% of atoms held. It has (111) terraces three atoms wide, between (100) steps. In rev-vdW-DF2's tests of this slab with Cl, CO and an adatom, a finer k-mesh than the energies' moved an energy of adsorption by up to 0.008 eV (0.4%), a wider cell (where the site was the same) by 0.009 eV (0.5%), and more held layers by 0.02 eV (1.2%), where the percentages are of those energies' mean size.", "method": "Plane-wave PAW DFT in our DFT code. rev-vdW-DF2 made the structures and vibrations, from starts that learned potentials proposed, and r²SCAN+rVV10, optB88-vdW and RPBE are single points on those structures. optB88-vdW is close kin to rev-vdW-DF2, so their agreement shows little, and RPBE has no dispersion, so it binds large fragments too weakly. A star marks what is adsorbed. Each fragment is alone in its cell on a clean face, where a film that grows is crowded and rough. Energies are electronic, with no zero-point energy unless they say so. The slab is Ir72, with its lowest 36 atoms held, in a cell of 1.09 nm² by 22.5 Å, with a dipole correction. Its k-mesh is 2×2 shifted for structures and 3×3 shifted for energies, which are extrapolated from a Gaussian smearing of 0.2 eV. Each energy had a search for lower electronic states. rev-vdW-DF2's also tested for a magnet, and the other methods have spin only where it found one. Wavenumbers are with the slab held still, so by the reduced mass the stretch of a bond to one of its atoms is too low, by up to about half where that atom is much the lighter. Reactants and products are each at their lowest found, and apart, from runs that aren't among those timed here. Atoms count as bonded within 1.22 times the sum of their covalent radii plus 0.1 Å, and hollows of different stacking aren't told apart.", "search": "The learned potential PET-MAD began 18 scans and 40 guesses with the bonds half made, and refined the lowest, which it also tried at 24 other places. Another learned potential climbed from 32 copies of the lowest tops. DFT tried 4 of the lowest paths, and a lower one may exist. Moves between sites and conformers are taken to be faster than the step. One calculator jumped between all these structures, which is the likely cause of any warning on its trajectory's energy.", "known_errors": ["Against 15 barriers of small molecules on Ru, Rh, Ir and NiAl, derived from measurements (three are those of functionals that match molecular beams, one of them RPBE), the mean absolute error was 0.41 eV (46% of the mean size) in rev-vdW-DF2, 0.50 (55%) in r²SCAN+rVV10, 0.35 (39%) in optB88-vdW and 0.16 (18%) in RPBE. On average rev-vdW-DF2 put the 7 from the gas 0.56 eV (77%) too low, the 5 splittings on the surface 0.29 eV (31%) too low and the 3 recombinations 0.28 eV (22%) too high. In rev-vdW-DF2, 29 differences between them of over 0.2 eV (0.87 on average) were 58% off, and 86% had the right sign. So rev-vdW-DF2 missed our pass mark (0.2 eV and 25%, with differences under 50% off and 85% right in sign). RPBE met it. Trends between faces are barely tested. No measured case had a halogen, a precursor or a large ligand, or was on Mo or a silicide.", "No measured case had B, Si, P, a bare cluster or a C–C scission, and the error in an energy of formation grows with each atom.", "A random 162 steps were searched again on PET-MAD alone, about three times as hard and from another seed. In rev-vdW-DF2 its top was over 0.1 eV lower (about 14% of a typical barrier) in 24, and that much higher in 11. Only 10 of the lower ones were converged saddles that lead to the products, and those were at most 0.5 eV lower.", "As a test of the program alone, VASP made r²SCAN+rVV10 single points on the same structures for 1099 steps of smaller fragments without spin. Its barriers differed from our DFT code's by a mean 0.004 eV (0.6% of their mean size), and by at most 0.03."], "outcome": "The top is a saddle that was converged on DFT's forces, with a negative curvature along its mode. DFT relaxations from its two sides gave the structures before and after it. Those could stop at 0.05 eV/Å, so either may be a shelf and no true minimum.", "top_above_the_reactants_eV": {"rev-vdW-DF2": 1.3, "r²SCAN+rVV10": 1.29, "optB88-vdW": 1.38, "RPBE": 1.37, "range": "0.09 eV, 7% of their mean size (0.09 eV without RPBE)"}, "reaction_energy_eV": {"rev-vdW-DF2": -0.75, "r²SCAN+rVV10": -0.91, "optB88-vdW": -0.7, "RPBE": -0.74, "range": "0.21 eV, 27% of their mean size (0.21 eV without RPBE)", "signs": "agree"}, "rates": {"about": "By transition-state theory, at kT/h over the highest in free energy of the top and the two sides, with no tunnelling, diffusion or count of equivalent paths. Where two fragments meet, a constant is per site, and is to be multiplied by both coverages. The adsorbate's atoms vibrate harmonically on a rigid slab, with imaginary modes and those under 50 cm⁻¹ raised to that, which understates the entropy of what is loosely bound.", "°C": [200, 300, 400], "forward": {"rev-vdW-DF2_zero_point_change_to_the_top_eV": -0.05, "rev-vdW-DF2_prefactor_over_the_top_at_300_°C_per_s": "6.2e+12", "log10_rate_constant_per_s": {"rev-vdW-DF2": [-0.5, 1.8, 3.5], "r²SCAN+rVV10": [-0.4, 1.9, 3.6], "optB88-vdW": [-1.4, 1.1, 2.9], "RPBE": [-1.2, 1.2, 3.0], "range": [1.0, 0.8, 0.7], "range_without_RPBE": [1.0, 0.8, 0.7]}}, "backward": {"rev-vdW-DF2_zero_point_change_to_the_top_eV": -0.04, "rev-vdW-DF2_prefactor_over_the_top_at_300_°C_per_s": "9.9e+12", "log10_rate_constant_per_s": {"rev-vdW-DF2": [-8.5, -4.7, -2.0], "r²SCAN+rVV10": [-10.1, -6.0, -3.2], "optB88-vdW": [-8.8, -4.9, -2.2], "RPBE": [-9.1, -5.2, -2.4], "range": [1.6, 1.3, 1.2], "range_without_RPBE": [1.6, 1.3, 1.2]}}}, "in_rev-vdW-DF2": {"apart": {"CCC*": "C to 3 Ir; C to 2 Ir (×2)", "C*": "C to 3 Ir", "C2*": "C to 2 Ir; C to 3 Ir"}, "along_the_path": {"before": {"eV_against_the_top_on_the_structures_mesh": -1.28, "parting_C1–C2_Å": 1.41, "bonded": "C to 3 Ir; C to 2 Ir (×2)"}, "top": {"eV_against_the_top_on_the_structures_mesh": 0.0, "parting_C1–C2_Å": 1.96, "bonded": "C to 3 Ir (×2); C to 2 Ir"}, "after": {"eV_against_the_top_on_the_structures_mesh": -0.06, "parting_C1–C2_Å": 2.24, "bonded": "C to 3 Ir (×2); C to 2 Ir"}}, "at_the_top": {"bonds_to_the_slab_Å": {"C1–Ir(s)": [1.89, 2.0, 2.04], "C2–Ir(s)": [2.04, 2.11, 2.17], "C3–Ir(s)": [1.98, 1.99]}, "own_bonds_Å": {"C2–C3": 1.42}, "bader_charge_e": -0.99, "bader_charges_e": {"C1": -0.4, "C2": -0.32, "C3": -0.27}, "work_function_eV": {"clean": 5.53, "with_it": 5.57}, "d_band_centre_of_the_bonded_atoms_when_clean_eV": -2.13, "largest_move_of_a_slab_atom_Å": 0.27, "wavenumbers_cm-1": "43i 319 374 440 467 486 569 633 1113", "structure_Å": "C1 0.00 0.00 0.24; C2 -1.94 0.24 0.16; C3 -2.67 -0.82 0.75; Ir(s) -0.89 -0.94 -1.34; Ir(s) -0.62 1.77 -0.47; Ir(s) 1.68 -0.04 -0.63; Ir(s) -3.11 0.91 -1.38; Ir(s) -2.38 -2.68 0.09; Ir(s) -4.52 -0.92 0.07"}}, "run_times": ["a search for a fragment's poses with the learned potential PET-MAD (75 atoms): 248 s on 16 vCPUs (AMD EPYC).", "a search for a step's saddles with the learned potential PET-MAD (75 atoms): 316 s on 16 vCPUs (AMD EPYC).", "rev-vdW-DF2 search for a saddle and its ends in our DFT code, with the learned potential PET-MAD choosing the steps, 2 runs (75 atoms): 391 to 1,675 s each on 16 vCPUs (AMD EPYC, Intel Xeon).", "rev-vdW-DF2 relaxation of a slab in our DFT code (72 atoms): 37 s on 16 vCPUs (AMD EPYC).", "rev-vdW-DF2 single point on a slab in our DFT code, with a search for lower electronic states, 3 runs (72 to 75 atoms): 26 to 293 s each on 16 vCPUs (AMD EPYC).", "r²SCAN+rVV10 single point on a slab in our DFT code, with a search for lower electronic states, 2 runs (72 to 75 atoms): 165 to 173 s each on 16 vCPUs (AMD EPYC).", "optB88-vdW single point on a slab in our DFT code, with a search for lower electronic states, 2 runs (72 to 75 atoms): 40 to 76 s each on 16 vCPUs (AMD EPYC).", "RPBE single point on a slab in our DFT code, with a search for lower electronic states, 2 runs (72 to 75 atoms): 45 to 47 s each on 16 vCPUs (AMD EPYC, Intel Xeon).", "searches for saddles and their ends with a learned potential, and not DFT (75 atoms): 5 s on one shared H100.", "rev-vdW-DF2 force constants of an adsorbate by finite differences in our DFT code (75 atoms): 370 s on 16 vCPUs (AMD EPYC)."]}